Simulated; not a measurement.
{"formula": "Hf5N2", "space_group": "C2/c", "property": "electric field gradients and quadrupole couplings", "method": {"name": "r²SCAN", "program": "dft", "known_error": "In our tests on 74 crystals, 83 quadrupole couplings of various elements lay typically 10% from the measured ones, and within 25% four times in five, though small ones can be far off."}, "notes": ["The gradients are for atoms at rest. Vzz is the tensor's principal value of largest size. A coupling is the size of eQVzz/h, for the isotope's tabulated quadrupole moment Q (Stone, IAEA, INDC(NDS)-0833, 2021). A site's number counts its element's sites in the structure's order.", "Spin–orbit coupling is left out, which can move the gradients at and beside Hf. In our tests it moved some heavy elements' by next to nothing, and Bi's in Bi₂Se₃ by over half."], "caution": "Some of these results are doubtful; see the notes after them.", "values": {"sites": {"Hf1": {"Vzz_1e21_V_per_m2": -15.8, "asymmetry": 0.13, "isotope": "177Hf", "quadrupole_coupling_size_MHz": 1287, "highest_NQR_line_MHz": 275}, "Hf2": {"Vzz_1e21_V_per_m2": -19.4, "asymmetry": 0.6, "isotope": "177Hf", "quadrupole_coupling_size_MHz": 1581, "highest_NQR_line_MHz": 326}, "Hf3": {"Vzz_1e21_V_per_m2": 20.9, "asymmetry": 0.72, "isotope": "177Hf", "quadrupole_coupling_size_MHz": 1705, "highest_NQR_line_MHz": 345}, "N": {"Vzz_1e21_V_per_m2": 0.48, "asymmetry": 0.53, "Vzz_axis": "at 84° to its shortest bond (to Hf)", "isotope": "14N", "quadrupole_coupling_size_MHz": 0.235, "highest_NQR_line_MHz": 0.208}}}, "structure": {"cell": {"a": 14.201, "b": 5.502, "c": 6.095, "beta": 104.47}, "sites": [["Hf", "4e", 0, 0.0885, 0.25], ["Hf", "8f", 0.1024, 0.4258, 0.9634], ["Hf", "8f", 0.2027, 0.0749, 0.6394], ["N", "8f", 0.1507, 0.2478, 0.3018]], "relaxed_in": "r²SCAN", "starting_structure": "a calculated one from the Alexandria database"}, "ground_state": {"method": "r²SCAN", "program": "dft", "energy_above_hull_meV_per_atom": 24, "magnetic_order": "none"}, "notes_on_the_results": {"notes": ["By Löwdin's projections, N's p orbital along the axis of Vzz holds 1.39 electrons, and the two across it 1.40 each on average. These counts move charge from anions to cations, so they compare only between sites with like neighbours, and to about 0.03 electron. In our tests an imbalance of under 0.2 electron followed the gradient poorly.", "At Hf1, Hf2 and Hf3, a coarser mesh of k-points may change the gradient by up to a quarter, or by 0.04 × 10²¹ V/m² where it is small."]}, "run_times": {"this_property": ["r²SCAN single point with electric field gradients, 2 runs (14 atoms): 25 s (420 k-points) and 44 s (880 k-points) on 16 vCPUs (AMD EPYC).", "r²SCAN single point (14 atoms, 420 k-points): 40 s on 16 vCPUs (AMD EPYC).", "Together these used 29 vCPU-minutes."]}}